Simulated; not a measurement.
{"formula": "Ba6Fe8S15", "space_group": "I4/m", "property": "magnetic ground state among collinear orders", "method": {"name": "r²SCAN", "program": "dft", "known_error": "On insulators without a U in our tests, it told rightly whether a magnet has a net moment or is an antiferromagnet in 124 of 135, missed measured ordered moments by 0.4 μB on average, and gave an order to 9 of 22 that really have none. Its competing phases and elements may have used one too. Put on one zero, their energies agreed within 0.13 meV per atom in nine of ten, but about one magnetic run in fifty ended in another state."}, "notes": ["The moments are spins alone, and a site's is that within a sphere whose radius is about 0.4 of its atom's shortest bond.", "A label such as S2 counts that element's sites, in the structure's order.", "r²SCAN's large moments can open a gap in a chalcogenide or pnictide of Fe, Co or Ni that is really a metal, as FeSe is, though a real gap may also be over twice as wide."], "caution": "Some of these results are doubtful; see the notes after them.", "values": {"magnetic_order": "antiferromagnetic", "kind_of_order_is_decided_in_this_method": true, "net_moment_μB_per_formula_unit": 0.0, "site_moments_μB": {"Fe": [3.31, -3.31], "S2": [0.22, -0.22], "S3": [0.17, -0.17]}, "list_of_orders": [{"order": "the ground state's order (spins opposed in none of the Fe–Fe pairs at 2.66 Å, all at 3.67 Å, none at 4.71 Å and all at 5.43 Å)", "energy_meV_per_magnetic_atom": -109}, {"order": "spins opposed in none of the Fe–Fe pairs at 2.66 Å, all at 3.67 Å, none at 4.71 Å and none at 5.43 Å", "energy_meV_per_magnetic_atom": -104}, {"order": "spins opposed in none of the Fe–Fe pairs at 2.66 Å, half at 3.67 Å, all at 4.71 Å and all at 5.43 Å", "energy_meV_per_magnetic_atom": -71}, {"order": "spins opposed in none of the Fe–Fe pairs at 2.66 Å, half at 3.67 Å, half at 4.71 Å and half at 5.43 Å", "energy_meV_per_magnetic_atom": -67}, {"order": "parallel spins", "energy_meV_per_magnetic_atom": 0}]}, "structure": {"cell": {"a": 11.55, "c": 10.15}, "sites": [["Ba", "4e", 0, 0, 0.3044], ["Ba", "8h", 0.1266, 0.2516, 0], ["Fe", "16i", 0.0636, 0.3452, 0.3703], ["S", "2a", 0, 0, 0], ["S", "4c", 0, 0.5, 0], ["S", "8h", 0.3065, 0.6105, 0], ["S", "16i", 0.078, 0.7233, 0.2304]], "relaxed_in": "r²SCAN", "starting_structure": "a measured one from the Crystallography Open Database"}, "ground_state": {"method": "r²SCAN", "program": "dft", "energy_above_hull_meV_per_atom": 14}, "notes_on_the_results": {"notes": ["By their coarse meshes of k-points, the list's energies can be several meV off.", "Spins are parallel out to 2.63 Å, and opposed in all of the Fe–Fe pairs at 3.67 Å and in none at 3.87 Å. The spins form (001) layers 2.4 to 2.6 Å apart, two up and two down. The pairs that S bridges at over 140° are Fe–S–Fe at 4.68 Å (180°), all parallel.", "This is the lowest state found from 29 collinear starts. The list's distances and energies, per Fe, are from rougher runs with fewer k-points, on the structure relaxed from parallel spins. With the two compared states relaxed and with the full k-points, this state lies 117 meV per Fe below parallel spins. The list leaves out further states, from −66 up. In the list, the states at −71 and −67 are metals."]}}